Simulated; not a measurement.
{"material": "amorphous SiO₂/largely crystalline HfO₂ with an oxide layer of Cs", "family": "dipole layers between amorphous silica and largely crystalline hafnia", "design": {"dopant": "Cs", "codopant": null, "share": 50}, "added_cations_1e14_per_cm2": {"Cs": 7.26}, "method": "Learned potentials made this structure. NEP89 quenched the two films, and PET-MAD relaxed them, and then, with every mass set to 25 u, melted the middle of the stack at 5000 K, held it at 3200 K for 4.5 ps, cooled it to 1400 K in 9 ps and then to 100 K, and relaxed it. r²SCAN at 500 eV (PAW, Γ point, dipole correction) then relaxed it for up to 12 steps, towards 0.12 eV/Å. Atoms tagged 0 stayed where the potentials put them, and those tagged 2 moved as one body. The undoped stacks' and crystalline oxides' values were calculated beforehand in the DFT code, with the same PAW files. A threshold shift is the vacuum step of a blank, which is the same stack with a layer of HfO₂, less this stack's.", "check_against_measurements": "This method missed its check: for six elements, differences between mean shifts were 0.32 V off, where 0.25 was allowed and predicting no change gives 0.44. That supports a large change's direction, and not its size. The other quantities are unchecked. No measured shift was compared for Cs.", "limits": "There is no silicon channel, gate metal or fixed charge, and the layer was put at the interface by hand. The potentials have no explicit long-range electrostatics. PET-MAD's energies favour large dipoles more than r²SCAN's do, so it probably exaggerates differences between layers. The slab's free faces can set its gap. The melt's height is fixed by an assumed volume for each oxide, which the added thickness mostly repeats.", "note": "This is one small glass. Its step scatters from glass to glass by 0.6 to 1.2 V, depending on the layer, so only the mean of many is a prediction. A state's shares are as the DFT code divides it among the atoms, and another division would give other shares.", "zero_of_the_shifts": "The blank only adds HfO₂ to HfO₂, which should shift nothing, yet its vacuum step lies 0.26 ± 0.05 V from that of the stack with no layer, for an unknown cause. So the zero of these shifts is unsure by about that much, and those from the blank were mostly more negative than the measured ones.", "threshold_shift_of_all_cells_V": {"mean": -2.41, "standard_error": 0.131, "cells": 118, "mean_from_the_stack_with_no_layer": -2.133}, "r2SCAN": {"vacuum_step_hafnia_less_silica_eV": 3.338, "slab_gap_eV": 1.151, "highest_filled_state_shares": {"Si": 0.0, "O": 0.95, "Hf": 0.04, "Cs": 0.0}, "lowest_empty_state_shares": {"Si": 0.21, "O": 0.74, "Hf": 0.0, "Cs": 0.05}, "threshold_shift_V": -5.643, "largest_force_left_eV_per_angstrom": 0.728, "dopants": {"Cs": {"effective_coordination_number": 4.24, "oxygen_bond_angstrom": 2.967, "share_of_its_oxygens_on_Si": 0.6, "share_of_its_oxygens_on_Hf": 0.4}}, "Si_O_Si_bridges": 46, "oxygens_on_one_Si": 4, "O_O_bonds": 0}, "structure_from_the_learned_potentials": {"cell_angstrom": [10.5, 10.5, 31.0], "elements": "Si O Si Si Si O O Si O O Si O O O O O Si O Si O O O O Si O Si Si O O O O Si O O O Si Si Si O O O Si Si Si Si O Si O O O O O O Si O O Si O O O O O O O O O Si O O Si O O Hf Hf O O O O Hf O Hf O O O O O O O Hf O O O O Hf Hf O O O Hf Hf O O Hf Hf O O O Hf O O O O O O O Hf Hf O Hf O O O O O O O O Hf O Hf O Hf Hf O O Hf O Hf O Hf O Hf Hf O O Cs O Cs Cs Cs Cs Cs O O Cs Cs", "tags": "000101000001100001110101011000110100001110110110101011000011010011101011212221211122111211212222122122212211221122212211112211121211211221221111111111111111", "positions_angstrom": [[4.517, 4.554, 6.459], [3.075, 4.313, 7.152], [4.161, 9.939, 6.476], [7.051, 8.93, 12.409], [8.043, 7.101, 6.542], [4.136, 0.62, 10.539], [4.951, 3.144, 5.803], [3.866, 0.668, 8.957], [1.1, 3.578, 8.819], [8.564, 9.489, 8.908], [5.426, 1.963, 6.82], [9.747, 0.61, 10.833], [10.356, 2.292, 12.826], [9.339, 2.092, 8.547], [1.422, 2.11, 6.712], [8.844, 5.83, 5.945], [1.598, 0.598, 7.293], [5.728, 9.492, 13.04], [3.103, 0.17, 11.746], [7.434, 9.93, 11.16], [9.036, 8.365, 6.604], [4.429, 7.049, 11.871], [6.899, 2.22, 7.385], [9.795, 8.725, 12.908], [2.257, 0.732, 8.771], [5.83, 6.347, 11.5], [8.886, 9.771, 10.471], [7.51, 6.721, 8.039], [4.508, 1.939, 8.174], [8.569, 0.456, 6.651], [10.351, 7.442, 13.656], [6.866, 4.421, 13.692], [5.689, 4.797, 7.566], [2.083, 6.778, 12.662], [2.621, 10.382, 6.257], [6.006, 6.187, 8.338], [9.541, 4.578, 6.661], [8.461, 1.982, 7.166], [2.818, 9.072, 11.601], [5.742, 6.023, 9.898], [9.702, 8.564, 11.243], [9.264, 9.726, 7.44], [0.905, 6.164, 13.649], [4.579, 9.924, 14.131], [1.624, 3.633, 7.266], [1.749, 1.029, 11.568], [0.234, 0.895, 12.115], [5.227, 0.574, 6.005], [6.977, 7.448, 11.776], [0.638, 4.596, 6.402], [0.362, 4.938, 12.678], [5.017, 7.252, 7.617], [0.15, 10.111, 13.129], [3.269, 7.853, 12.633], [9.304, 4.631, 8.294], [4.519, 5.859, 5.468], [5.155, 7.275, 5.991], [0.322, 10.137, 7.485], [8.296, 9.01, 13.445], [3.712, 0.516, 13.186], [6.736, 7.377, 5.607], [8.379, 4.061, 12.971], [4.384, 8.617, 5.57], [4.37, 9.854, 8.116], [6.05, 4.977, 12.261], [9.702, 3.645, 10.72], [9.797, 3.775, 12.363], [8.979, 3.137, 6.144], [3.617, 8.532, 14.057], [10.008, 3.449, 9.179], [1.353, 5.722, 15.065], [6.18, 3.019, 13.951], [3.683, 2.922, 24.012], [1.942, 6.57, 21.361], [8.927, 1.511, 23.526], [3.686, 1.55, 25.486], [1.936, 4.04, 23.709], [3.648, 5.384, 21.767], [0.185, 2.925, 24.007], [7.184, 2.644, 21.812], [5.466, 1.29, 21.347], [0.201, 5.412, 21.711], [5.432, 1.511, 23.526], [3.681, 6.809, 25.457], [5.004, 10.473, 15.494], [0.163, 7.937, 21.869], [9.004, 2.682, 19.87], [1.938, 9.296, 23.698], [5.415, 6.521, 21.34], [7.187, 5.445, 21.361], [7.184, 4.37, 25.53], [3.683, 9.064, 18.037], [3.68, 4.367, 25.532], [0.187, 8.18, 23.978], [5.432, 5.518, 25.096], [8.932, 4.037, 23.715], [1.757, 10.404, 19.755], [3.69, 9.606, 25.516], [8.937, 0.255, 25.104], [0.147, 9.245, 20.315], [5.432, 4.037, 23.72], [0.186, 4.37, 25.524], [7.187, 8.176, 23.982], [3.656, 3.972, 20.354], [0.183, 6.81, 25.45], [5.429, 6.765, 23.504], [3.69, 0.196, 21.409], [8.935, 6.509, 21.301], [5.441, 9.294, 23.701], [1.936, 6.769, 23.5], [0.159, 0.172, 21.729], [3.674, 2.665, 21.906], [7.181, 1.552, 25.487], [0.188, 9.607, 25.516], [0.186, 1.551, 25.477], [8.892, 1.342, 21.379], [3.688, 8.177, 23.979], [7.181, 6.81, 25.458], [7.176, 3.95, 19.832], [3.669, 7.893, 21.77], [1.945, 5.124, 19.823], [7.133, 4.091, 17.964], [8.928, 6.766, 23.5], [7.19, 9.606, 25.521], [7.216, 7.92, 21.873], [5.547, 7.907, 19.885], [9.142, 5.167, 19.733], [1.935, 5.518, 25.088], [1.791, 7.91, 19.862], [7.181, 2.923, 24.013], [0.182, 2.686, 21.881], [7.204, 9.221, 20.306], [8.934, 5.517, 25.091], [1.948, 2.657, 19.884], [7.201, 0.127, 21.738], [5.439, 0.255, 25.105], [1.94, 1.513, 23.524], [0.206, 3.962, 20.304], [8.936, 9.295, 23.699], [1.939, 0.256, 25.102], [5.331, 2.672, 19.873], [1.938, 1.24, 21.345], [3.708, 9.141, 19.92], [5.612, 10.422, 19.766], [5.201, 5.181, 19.777], [5.269, 6.6, 17.144], [6.964, 5.579, 14.737], [3.686, 1.336, 17.606], [1.672, 7.051, 9.486], [6.602, 2.36, 10.991], [9.007, 5.772, 16.811], [1.524, 8.217, 16.791], [8.937, 7.926, 19.833], [8.916, 10.4, 19.833], [3.404, 3.576, 13.995], [7.343, 1.696, 16.443]]}, "structure_after_r2SCAN": {"cell_angstrom": [10.5, 10.5, 31.0], "elements": "Si O Si Si Si O O Si O O Si O O O O O Si O Si O O O O Si O Si Si O O O O Si O O O Si Si Si O O O Si Si Si Si O Si O O O O O O Si O O Si O O O O O O O O O Si O O Si O O Hf Hf O O O O Hf O Hf O O O O O O O Hf O O O O Hf Hf O O O Hf Hf O O Hf Hf O O O Hf O O O O O O O Hf Hf O Hf O O O O O O O O Hf O Hf O Hf Hf O O Hf O Hf O Hf O Hf Hf O O Cs O Cs Cs Cs Cs Cs O O Cs Cs", "tags": "000101000001100001110101011000110100001110110110101011000011010011101011212221211122111211212222122122212211221122212211112211121211211221221111111111111111", "positions_angstrom": [[4.517, 4.554, 6.459], [3.075, 4.313, 7.152], [4.161, 9.939, 6.476], [7.162, 8.87, 12.545], [8.043, 7.101, 6.542], [4.126, 0.572, 10.528], [4.951, 3.144, 5.803], [3.866, 0.668, 8.957], [1.1, 3.578, 8.819], [8.564, 9.489, 8.908], [5.426, 1.963, 6.82], [9.809, 0.576, 10.794], [10.262, 2.295, 12.784], [9.339, 2.092, 8.547], [1.422, 2.11, 6.712], [8.844, 5.83, 5.945], [1.598, 0.598, 7.293], [5.947, 9.546, 13.295], [3.105, 0.154, 11.77], [7.517, 9.86, 11.254], [9.036, 8.365, 6.604], [4.55, 7.208, 11.784], [6.899, 2.22, 7.385], [9.947, 8.676, 12.898], [2.257, 0.732, 8.771], [5.892, 6.372, 11.495], [8.93, 9.738, 10.489], [7.51, 6.721, 8.039], [4.508, 1.939, 8.174], [8.569, 0.456, 6.651], [10.62, 7.41, 13.558], [6.982, 4.736, 13.722], [5.689, 4.797, 7.566], [2.339, 6.63, 12.724], [2.621, 10.382, 6.257], [6.006, 6.187, 8.338], [9.541, 4.578, 6.661], [8.461, 1.982, 7.166], [2.762, 9.059, 11.662], [5.79, 6.043, 9.893], [9.785, 8.533, 11.222], [9.264, 9.726, 7.44], [1.082, 6.043, 13.626], [4.612, 9.931, 14.206], [1.624, 3.633, 7.266], [1.783, 1.064, 11.596], [0.253, 0.914, 12.106], [5.227, 0.574, 6.005], [7.059, 7.434, 11.822], [0.638, 4.596, 6.402], [0.516, 4.938, 12.511], [5.017, 7.252, 7.617], [0.206, 10.119, 13.1], [3.364, 7.849, 12.644], [9.304, 4.631, 8.294], [4.519, 5.859, 5.468], [5.155, 7.275, 5.991], [0.322, 10.137, 7.485], [8.467, 8.888, 13.497], [3.854, 0.491, 13.138], [6.736, 7.377, 5.607], [8.496, 4.338, 12.995], [4.384, 8.617, 5.57], [4.37, 9.854, 8.116], [6.086, 4.985, 12.237], [9.681, 3.669, 10.701], [9.845, 3.835, 12.349], [8.979, 3.137, 6.144], [3.73, 8.525, 14.049], [10.008, 3.449, 9.179], [1.387, 5.499, 15.035], [6.457, 3.347, 14.285], [2.359, 2.481, 24.25], [0.611, 6.126, 21.63], [7.603, 1.07, 23.765], [2.362, 1.109, 25.725], [0.612, 3.599, 23.948], [2.326, 4.943, 21.989], [-1.139, 2.484, 24.246], [5.862, 2.234, 21.975], [4.156, 0.877, 21.579], [-1.131, 4.967, 21.958], [4.108, 1.07, 23.764], [2.357, 6.369, 25.696], [4.74, 10.532, 15.63], [-1.165, 7.487, 22.09], [7.694, 2.258, 20.07], [0.614, 8.856, 23.936], [4.089, 6.094, 21.598], [5.854, 5.006, 21.582], [5.86, 3.929, 25.769], [2.419, 8.529, 18.282], [2.356, 3.927, 25.771], [-1.137, 7.739, 24.217], [4.108, 5.077, 25.334], [7.608, 3.596, 23.954], [0.437, 9.984, 19.985], [2.366, 9.165, 25.755], [7.613, -0.186, 25.342], [-1.175, 8.827, 20.579], [4.108, 3.597, 23.959], [-1.138, 3.929, 25.763], [5.863, 7.736, 24.221], [2.331, 3.555, 20.57], [-1.141, 6.369, 25.688], [4.105, 6.324, 23.742], [2.39, -0.239, 21.595], [7.607, 6.084, 21.55], [4.117, 8.854, 23.939], [0.612, 6.329, 23.738], [-1.155, -0.26, 21.971], [2.351, 2.227, 22.115], [5.857, 1.111, 25.726], [-1.136, 9.166, 25.755], [-1.138, 1.11, 25.716], [7.584, 0.938, 21.63], [2.364, 7.736, 24.218], [5.857, 6.369, 25.697], [5.81, 3.541, 20.085], [2.338, 7.451, 22.004], [0.604, 4.73, 20.037], [5.803, 3.578, 18.153], [7.604, 6.325, 23.739], [5.866, 9.166, 25.76], [5.898, 7.458, 22.121], [4.218, 7.538, 20.197], [7.817, 4.759, 19.953], [0.611, 5.077, 25.327], [0.494, 7.498, 20.143], [5.857, 2.483, 24.252], [-1.143, 2.242, 22.095], [5.892, 8.817, 20.62], [7.61, 5.077, 25.329], [0.632, 2.247, 20.108], [5.892, -0.289, 22.031], [4.115, -0.185, 25.343], [0.616, 1.072, 23.763], [-1.121, 3.547, 20.552], [7.612, 8.854, 23.937], [0.615, -0.185, 25.341], [3.994, 2.273, 20.094], [0.627, 0.826, 21.581], [2.335, 8.679, 20.203], [4.389, 10.055, 19.962], [3.881, 4.793, 19.973], [4.46, 6.759, 17.491], [7.014, 6.087, 14.532], [2.54, 0.704, 17.841], [1.346, 6.632, 9.95], [6.451, 2.04, 11.854], [8.026, 4.638, 16.999], [0.366, 7.117, 17.33], [7.597, 7.53, 20.091], [7.597, 10.006, 20.079], [4.162, 3.42, 15.88], [6.887, 0.825, 17.624]]}, "run_times": ["melt and quench of 2 cells with the learned potential PET-MAD, 64 runs (156 atoms): 2,062 to 5,764 s each on 4 vCPUs (AMD EPYC, Intel Xeon).", "r²SCAN relaxation, 125 runs (156 atoms): 145 to 1,074 s each on 16 vCPUs (AMD EPYC, Intel Xeon).", "HSE06 single point, 4 runs (156 atoms): 440 to 993 s each on 16 vCPUs (AMD EPYC, Intel Xeon)."]}